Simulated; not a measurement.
{"formula": "PdPt3In2Te6", "space_group": "P-3m1", "property": "plasma frequency and Fermi velocity", "method": {"name": "r²SCAN+rVV10", "program": "The DFT code and BoltzTraP2 26.3.1", "known_error": "In our tests on 28 metals, its plasma frequencies missed the measured ones by 13% in the median and were mostly too high, most of all in the magnets Fe and FeSn, at 1.7 and 2.6 times the measured."}, "notes": ["BoltzTraP2 interpolated the bands from 619 irreducible k-points. The sums over the Fermi surface are at 300 K, without spin–orbit coupling. The plasma frequency is Drude's, unscreened. All electrons are taken to have one mean free path λ, which isn't calculated. Correlations that make electrons heavier are left out."], "structure": {"cell": {"a": 7.971, "c": 5.359}, "sites": [["Pd", "1a", 0, 0, 0], ["Pt", "3e", 0.5, 0, 0], ["In", "2d", "1/3", "2/3", 0.3034], ["Te", "6i", 0.1721, 0.8279, 0.7458]], "relaxed_in": "r²SCAN+rVV10", "starting_structure": "a calculated one from the Open Quantum Materials Database"}, "values": {"plasma_frequency_eV": 3.35, "rms_fermi_velocity_1e5_m_per_s": 5.49, "resistivity_times_mean_free_path_1e-16_ohm_m2": 26.6, "lowest_plasma_frequency_eV": 2.61, "highest_plasma_frequency_eV": 3.67, "resistivity_times_mean_free_path_along_best_axis_1e-16_ohm_m2": 22.7, "resistivity_times_mean_free_path_along_worst_axis_1e-16_ohm_m2": 40.3}, "ground_state": {"method": "r²SCAN+rVV10", "program": "dft", "energy_above_hull_meV_per_atom": 0, "magnetic_order": "none"}, "notes_on_the_results": {"notes": ["The plasma frequency is 3.67 eV in the ab plane and 2.61 along c, with a root mean square of 3.35. On their own k-mesh, these sums have 0.35 states per eV and atom at the Fermi level.", "The resistivity times λ is 22.7 × 10⁻¹⁶ Ω m² in the ab plane and 40.3 along c, with a harmonic mean of 26.6."]}, "run_times": {"this_property": ["r²SCAN+rVV10 single point with band energies, 7 runs (12 atoms, 180 k-points): from 11 s (bands at 37 k-points) to 48 s (bands at 619 k-points) on 16 vCPUs (AMD EPYC), summing to 3.5 min.", "BoltzTraP2, band interpolation and Boltzmann transport, 4 runs (12 atoms, 4 bands): from 4 s (37 irreducible k-points) to 5 s (619 irreducible k-points) on 4 vCPUs (Intel Xeon), summing to 19 s.", "Together these used 58 vCPU-minutes."]}}